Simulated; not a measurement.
{"material": "amorphous SiO₂/largely crystalline HfO₂ with an oxide layer of 75% La and 25% Sm", "family": "dipole layers between amorphous silica and largely crystalline hafnia", "design": {"dopant": "La", "codopant": "Sm", "share": 25}, "added_cations_1e14_per_cm2": {"La": 5.44, "Sm": 1.81}, "method": "Learned potentials made this structure. NEP89 quenched the two films, and PET-MAD relaxed them, and then, with every mass set to 25 u, melted the middle of the stack at 5000 K, held it at 3200 K for 4.5 ps, cooled it to 1400 K in 9 ps and then to 100 K, and relaxed it. r²SCAN in our DFT code at 500 eV (PAW, Γ point, dipole correction) then relaxed it for up to 12 steps, towards 0.12 eV/Å. Atoms tagged 0 stayed where the potentials put them, and those tagged 2 moved as one body. The undoped stacks' and crystalline oxides' values were calculated beforehand in our DFT code, with the same PAW files. A threshold shift is the vacuum step of a blank, which is the same stack with a layer of HfO₂, less this stack's. The learned potential is poor for open 4f shells, so it melted Y in place of Sm, and only the DFT relaxation tells the two apart. There Sm is trivalent, with its 4f electrons held in the core, so their levels are left out of the gap.", "check_against_measurements": "This method missed its check: for six elements, differences between mean shifts were 0.32 V off, where 0.25 was allowed and predicting no change gives 0.44. That supports a large change's direction, and not its size. The other quantities are unchecked. No measured shift was compared for Sm.", "limits": "There is no silicon channel, gate metal or fixed charge, and the layer was put at the interface by hand. The potentials have no explicit long-range electrostatics. PET-MAD's energies favour large dipoles more than r²SCAN's do, so it probably exaggerates differences between layers. The slab's free faces can set its gap. The melt's height is fixed by an assumed volume for each oxide, which the added thickness mostly repeats.", "note": "This is one small glass. Its step scatters from glass to glass by 0.6 to 1.2 V, depending on the layer, so only the mean of many is a prediction. A state's shares are as our DFT code divides it among the atoms, and another division would give other shares.", "caution": "Some of these results are doubtful; see the notes after them.", "zero_of_the_shifts": "The blank only adds HfO₂ to HfO₂, which should shift nothing, yet its vacuum step lies 0.26 ± 0.05 V from that of the stack with no layer, for an unknown cause. So the zero of these shifts is unsure by about that much, and those from the blank were mostly more negative than the measured ones.", "threshold_shift_of_all_cells_V": {"mean": -0.629, "standard_error": 0.072, "cells": 127, "mean_from_the_stack_with_no_layer": -0.373}, "r2SCAN": {"vacuum_step_hafnia_less_silica_eV": -0.933, "slab_gap_eV": 4.252, "highest_filled_state_shares": {"O": 0.95, "Si": 0.0, "Hf": 0.04, "La": 0.0, "Sm": 0.0}, "lowest_empty_state_shares": {"O": 0.31, "Si": 0.02, "Hf": 0.05, "La": 0.62, "Sm": 0.0}, "threshold_shift_V": -0.56, "largest_force_left_eV_per_angstrom": 0.111, "dopants": {"La": {"effective_coordination_number": 5.1, "oxygen_bond_angstrom": 2.426, "share_of_its_oxygens_on_Si": 0.5, "share_of_its_oxygens_on_Hf": 0.55}, "Sm": {"effective_coordination_number": 6.82, "oxygen_bond_angstrom": 2.379, "share_of_its_oxygens_on_Si": 0.15, "share_of_its_oxygens_on_Hf": 0.85}}, "Si_O_Si_bridges": 43, "oxygens_on_one_Si": 10, "O_O_bonds": 0}, "HSE06_on_that_structure": {"vacuum_step_hafnia_less_silica_eV": -0.998, "slab_gap_eV": 5.38}, "structure_from_the_learned_potentials": {"cell_angstrom": [10.5, 10.5, 29.0], "elements": "O Si Si O O Si Si O O Si O O Si O O O O O Si O O O O O O O O O Si O O Si O O O Si Si O O O Si O O O Si O O Si O O Si Si Si O Si O O O O Si O O Si Si Si O Si Si O O O O Hf Hf O Hf Hf O O O Hf Hf O O O O O O O O O O Hf O O O Hf Hf Hf O O O O O O Hf O Hf O O O O O O O O O Hf Hf Hf O O O Hf O O O Hf O O Hf Hf Hf O O Hf O O Hf O O Hf O Hf O O O O O La La Sm O La O Sm O La La O O O La O", "tags": "10001011111010010011000010101010111011110000100001011100011010100010011012111211221212221212222112122111222112121122222121111112121121222211112211111111111111111111", "positions_angstrom": [[10.364, 0.127, 9.846], [2.773, 7.508, 6.021], [5.548, 6.995, 6.825], [3.584, 1.217, 7.766], [2.357, 1.99, 9.863], [3.217, 6.475, 8.531], [0.054, 4.941, 10.464], [4.085, 9.04, 12.553], [3.853, 10.386, 10.195], [4.036, 0.006, 11.831], [8.365, 2.489, 9.13], [2.497, 7.604, 7.62], [2.937, 8.372, 13.491], [8.548, 8.969, 5.863], [0.393, 4.509, 6.599], [9.716, 8.521, 11.725], [6.854, 7.806, 7.337], [10.115, 5.268, 8.962], [3.682, 1.292, 9.359], [6.36, 3.974, 15.92], [9.142, 8.653, 8.433], [6.147, 5.694, 6.063], [2.276, 0.732, 5.633], [8.913, 0.657, 7.4], [1.505, 4.252, 10.672], [10.33, 0.14, 5.256], [1.663, 8.055, 12.502], [8.212, 4.478, 7.307], [9.262, 9.397, 12.964], [4.796, 1.503, 5.483], [9.464, 3.864, 11.06], [2.027, 4.667, 6.553], [2.875, 6.498, 10.137], [7.8, 10.015, 12.53], [5.076, 2.113, 9.703], [0.05, 9.358, 8.853], [5.421, 3.669, 9.511], [7.729, 5.952, 14.315], [5.576, 0.582, 11.994], [0.14, 6.232, 11.404], [6.69, 4.342, 6.764], [7.545, 0.778, 5.139], [4.416, 7.71, 5.868], [2.776, 3.269, 6.143], [7.094, 0.535, 11.441], [5.593, 3.934, 7.906], [2.401, 5.958, 5.585], [9.656, 5.201, 7.415], [9.346, 6.672, 6.804], [10.11, 5.986, 15.504], [8.824, 0.057, 5.868], [2.944, 5.058, 10.972], [0.588, 7.792, 11.305], [0.882, 8.265, 9.791], [1.202, 10.078, 5.961], [2.55, 5.073, 8.041], [4.798, 6.534, 8.185], [6.768, 4.076, 10.387], [4.235, 4.447, 10.222], [6.364, 1.635, 5.896], [7.832, 1.996, 11.708], [6.475, 1.238, 7.479], [8.081, 3.144, 10.581], [3.366, 1.736, 6.25], [7.773, 1.135, 8.462], [0.888, 9.844, 7.551], [8.785, 6.856, 15.105], [8.456, 7.984, 7.129], [6.737, 3.186, 5.651], [3.137, 5.07, 12.54], [7.319, 0.259, 9.826], [1.851, 8.677, 5.367], [4.576, 3.305, 19.805], [4.542, 2.36, 23.435], [8.142, 2.136, 18.161], [8.128, 3.6, 19.728], [1.043, 8.633, 19.691], [2.791, 1.211, 23.859], [5.539, 7.146, 15.918], [2.795, 0.809, 12.486], [2.789, 10.277, 22.331], [6.294, 10.276, 22.33], [0.957, 1.973, 18.079], [4.542, 3.613, 21.853], [6.478, 7.563, 19.321], [6.294, 8.903, 23.8], [9.792, 8.902, 23.811], [8.053, 8.865, 21.848], [3.572, 7.046, 14.18], [2.79, 6.464, 23.86], [0.351, 3.039, 14.881], [4.542, 0.888, 22.044], [9.789, 5.022, 22.336], [8.041, 6.141, 22.04], [6.293, 1.211, 23.858], [9.807, 10.057, 20.181], [8.011, 8.681, 19.802], [4.541, 7.61, 23.432], [2.643, 5.939, 18.554], [1.034, 8.864, 21.848], [8.044, 3.615, 21.851], [1.003, 10.005, 18.165], [3.844, 3.803, 15.015], [8.214, 4.724, 17.932], [1.041, 0.892, 22.043], [2.788, 5.024, 22.338], [4.54, 6.138, 22.045], [9.85, 0.811, 18.497], [3.089, 1.448, 16.45], [6.293, 3.652, 23.806], [2.826, 9.991, 20.135], [8.044, 0.891, 22.04], [6.439, 2.297, 20.057], [9.634, 7.59, 19.565], [1.04, 3.613, 21.856], [2.787, 8.904, 23.8], [6.292, 6.463, 23.858], [8.044, 2.358, 23.433], [6.292, 5.024, 22.335], [4.724, 2.75, 16.456], [4.543, 8.863, 21.848], [4.456, 4.234, 17.958], [2.741, 6.138, 16.438], [6.498, 0.938, 18.613], [6.276, 4.775, 20.057], [3.976, 9.467, 17.833], [9.793, 4.786, 20.195], [8.043, 7.61, 23.431], [2.756, 7.443, 20.081], [9.787, 3.65, 23.81], [3.731, 7.841, 16.279], [2.715, 0.763, 18.394], [1.038, 7.611, 23.432], [2.857, 4.705, 20.19], [9.788, 6.459, 23.86], [9.792, 10.272, 22.333], [9.791, 1.207, 23.861], [1.039, 6.139, 22.044], [4.444, 8.533, 19.631], [6.268, 1.14, 16.473], [6.171, 10.019, 20.111], [0.998, 3.363, 19.714], [2.791, 3.653, 23.811], [1.041, 2.357, 23.438], [10.266, 0.08, 13.353], [8.316, 7.464, 16.578], [1.25, 7.354, 18.131], [9.792, 2.249, 19.978], [1.06, 4.657, 18.156], [1.794, 4.927, 14.638], [0.823, 1.507, 11.308], [9.926, 6.167, 17.925], [2.742, 2.222, 19.874], [1.167, 0.913, 15.19], [4.336, 7.007, 18.206], [6.218, 5.867, 17.83], [2.608, 9.163, 14.899], [7.722, 9.807, 15.902], [5.408, 5.456, 14.206], [8.995, 8.371, 14.274], [9.462, 0.765, 16.304], [8.014, 9.975, 18.203], [8.611, 3.236, 16.018], [4.649, 1.698, 18.425]]}, "structure_after_r2SCAN": {"cell_angstrom": [10.5, 10.5, 29.0], "elements": "O Si Si O O Si Si O O Si O O Si O O O O O Si O O O O O O O O O Si O O Si O O O Si Si O O O Si O O O Si O O Si O O Si Si Si O Si O O O O Si O O Si Si Si O Si Si O O O O Hf Hf O Hf Hf O O O Hf Hf O O O O O O O O O O Hf O O O Hf Hf Hf O O O O O O Hf O Hf O O O O O O O O O Hf Hf Hf O O O Hf O O O Hf O O Hf Hf Hf O O Hf O O Hf O O Hf O Hf O O O O O La La Sm O La O Sm O La La O O O La O", "tags": "10001011111010010011000010101010111011110000100001011100011010100010011012111211221212221212222112122111222112121122222121111112121121222211112211111111111111111111", "positions_angstrom": [[10.369, 0.132, 9.821], [2.773, 7.508, 6.021], [5.548, 6.995, 6.825], [3.584, 1.217, 7.766], [2.381, 2.152, 9.798], [3.217, 6.475, 8.531], [0.015, 4.978, 10.475], [3.972, 9.141, 12.416], [3.783, 10.479, 10.164], [3.962, 0.133, 11.787], [8.36, 2.497, 9.119], [2.497, 7.604, 7.62], [2.79, 8.509, 13.323], [8.548, 8.969, 5.863], [0.393, 4.509, 6.599], [9.517, 8.528, 11.538], [6.854, 7.806, 7.337], [10.115, 5.268, 8.962], [3.675, 1.38, 9.341], [6.313, 4.164, 15.529], [9.142, 8.653, 8.433], [6.147, 5.694, 6.063], [2.276, 0.732, 5.633], [8.913, 0.657, 7.4], [1.468, 4.311, 10.678], [10.33, 0.14, 5.256], [1.483, 8.216, 12.4], [8.212, 4.478, 7.307], [9.222, 9.491, 12.775], [4.796, 1.503, 5.483], [9.432, 3.89, 11.054], [2.027, 4.667, 6.553], [2.861, 6.538, 10.115], [7.72, 10.111, 12.509], [5.091, 2.151, 9.708], [0.05, 9.358, 8.853], [5.414, 3.707, 9.5], [7.638, 6.189, 13.914], [5.503, 0.684, 11.971], [0.062, 6.263, 11.417], [6.69, 4.342, 6.764], [7.545, 0.778, 5.139], [4.416, 7.71, 5.868], [2.776, 3.269, 6.143], [7.012, 0.609, 11.41], [5.593, 3.934, 7.906], [2.401, 5.958, 5.585], [9.656, 5.201, 7.415], [9.346, 6.672, 6.804], [10.037, 6.111, 15.159], [8.824, 0.057, 5.868], [2.923, 5.094, 10.916], [0.438, 7.832, 11.234], [0.846, 8.22, 9.731], [1.202, 10.078, 5.961], [2.55, 5.073, 8.041], [4.798, 6.534, 8.185], [6.771, 4.156, 10.328], [4.218, 4.488, 10.174], [6.364, 1.635, 5.896], [7.729, 2.074, 11.672], [6.475, 1.238, 7.479], [8.051, 3.192, 10.544], [3.366, 1.736, 6.25], [7.773, 1.135, 8.462], [0.888, 9.844, 7.551], [8.71, 6.973, 14.795], [8.456, 7.984, 7.129], [6.737, 3.186, 5.651], [3.157, 5.156, 12.462], [7.294, 0.281, 9.82], [1.851, 8.677, 5.367], [4.573, 3.531, 19.443], [4.53, 2.609, 23.059], [8.104, 2.259, 17.836], [8.102, 3.76, 19.366], [1.055, 8.855, 19.321], [2.779, 1.461, 23.483], [5.511, 7.57, 15.538], [2.753, 0.966, 12.449], [2.777, 10.526, 21.956], [6.282, 10.525, 21.954], [0.916, 2.162, 17.697], [4.529, 3.862, 21.477], [6.471, 7.774, 19.028], [6.282, 9.152, 23.424], [9.78, 9.151, 23.435], [8.04, 9.114, 21.472], [3.416, 7.185, 13.97], [2.777, 6.713, 23.484], [0.252, 3.139, 14.525], [4.53, 1.137, 21.668], [9.777, 5.271, 21.96], [8.029, 6.39, 21.664], [6.28, 1.46, 23.482], [9.788, 10.291, 19.802], [8.01, 8.885, 19.454], [4.529, 7.86, 23.056], [2.669, 6.143, 18.233], [1.021, 9.114, 21.472], [8.032, 3.864, 21.475], [1.004, 10.206, 17.767], [3.795, 3.962, 14.729], [8.193, 4.786, 17.562], [1.028, 1.141, 21.667], [2.776, 5.273, 21.962], [4.528, 6.387, 21.669], [9.813, 0.993, 18.116], [3.068, 1.621, 16.108], [6.281, 3.902, 23.43], [2.807, 10.219, 19.771], [8.031, 1.14, 21.664], [6.411, 2.491, 19.704], [9.659, 7.832, 19.242], [1.028, 3.862, 21.48], [2.775, 9.153, 23.424], [6.279, 6.712, 23.483], [8.031, 2.607, 23.058], [6.279, 5.274, 21.959], [4.702, 2.932, 16.116], [4.53, 9.112, 21.472], [4.447, 4.439, 17.601], [2.81, 6.276, 16.163], [6.454, 1.118, 18.268], [6.266, 4.982, 19.697], [4.019, 9.709, 17.517], [9.78, 5.008, 19.792], [8.031, 7.86, 23.055], [2.754, 7.67, 19.757], [9.775, 3.899, 23.434], [3.675, 8.065, 16.019], [2.7, 0.984, 18.048], [1.026, 7.86, 23.057], [2.86, 4.915, 19.848], [9.776, 6.708, 23.485], [9.78, 10.522, 21.958], [9.779, 1.456, 23.485], [1.027, 6.388, 21.669], [4.45, 8.75, 19.308], [6.247, 1.331, 16.104], [6.166, 10.236, 19.773], [0.984, 3.553, 19.344], [2.779, 3.902, 23.435], [1.028, 2.607, 23.062], [10.276, 0.16, 13.022], [8.174, 7.491, 16.283], [1.295, 7.573, 17.767], [9.777, 2.456, 19.604], [1.128, 4.823, 17.776], [1.713, 5.021, 14.488], [0.802, 1.618, 11.209], [9.909, 6.301, 17.632], [2.718, 2.441, 19.506], [1.093, 1.016, 14.969], [4.336, 7.246, 17.885], [6.26, 6.096, 17.416], [2.488, 9.338, 14.702], [7.497, 9.862, 15.583], [5.306, 5.656, 13.888], [9.032, 8.524, 14.115], [9.364, 0.878, 15.949], [7.949, 10.123, 17.835], [8.516, 3.267, 15.641], [4.629, 1.917, 18.077]]}, "notes_on_the_results": {"known_limit": "Where our DFT code holds a lanthanide's 4f shell in the core, it uses pslibrary's PAW files with an added f projector. That projector was set by agreement with VASP, so a repeat in VASP isn't wholly independent. "}, "run_times": ["melt and quench of 2 cells with the learned potential PET-MAD, 64 runs (164 atoms): 2,258 to 6,462 s each on 4 vCPUs (AMD EPYC, Intel Xeon).", "r²SCAN relaxation in our DFT code, 128 runs (164 atoms): 135 to 974 s each on 16 vCPUs (AMD EPYC, Intel Xeon).", "HSE06 single point in our DFT code, 4 runs (164 atoms): 419 to 680 s each on 16 vCPUs (AMD EPYC, Intel Xeon)."]}